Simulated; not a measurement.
{"formula": "RuP3O9", "space_group": "C2/c", "property": "relaxed structure and formation energy", "method": {"name": "r²SCAN", "program": "dft", "known_error": "On oxides and halides in our tests, it missed measured formation enthalpies by 0.07 eV per atom and volumes by 1% on average. Its competing phases and elements may have used one too. Put on one zero, their energies agreed within 0.13 meV per atom in nine of ten, but about one magnetic run in fifty ended in another state."}, "notes": ["The hull is built from a list of measured and predicted phases of these elements, in the same method. Most of those were relaxed by a learned potential and then loosely by DFT, which in a few left the potential's cell as it was.", "In our tests the cohesive energies of 22 transition metals missed by 0.4 eV per atom on average, and a compound carries its elements' errors in proportion.", "A label such as P1 counts that element's sites, in the structure's order.", "The formation energy is relative to hcp Ru, black P (measured enthalpies usually start from red P or else from white P, which lies higher) and O₂ molecules.", "A real form can lie above another if it is made at high pressure or temperature. DFT can also misrank two forms, as r²SCAN puts rutile above anatase, and hcp Co above bcc.", "Its gap is called direct or indirect in the zone of the magnetic cell, which is twice as large as the crystal's primitive cell and folds its bands.", "The calculation leaves out spin–orbit coupling, which is strong on Ru, and can change or remove the moments, and with them the order and any gap.", "r²SCAN can choose the wrong magnetic order, or give one to a crystal that really has none."], "caution": "Some of these results are doubtful; see the notes after them.", "values": {"formation_energy_eV_per_atom": -1.993, "energy_above_hull_meV_per_atom": 16, "cohesive_energy_eV_per_atom": 5.23, "band_gap_eV": 0.86, "gap_is_direct": false, "least_direct_gap_eV": 0.87, "density_g_per_cm3": 3.46, "volume_Å3_per_atom": 12.46, "magnetic_order": "antiferromagnetic", "kind_of_order_is_decided_in_this_method": true, "net_moment_μB_per_formula_unit": 0.0, "dimensions_of_bonding": 3, "is_polar": false, "nearest_neighbours_Å": {"P–O": 1.49, "Ru–O": 2.01}, "neighbours": {"Ru": "6 O (4 at 2.01 and 2 at 2.08 Å) [RuO₆ octahedron, angles 87 to 93°]", "P1 and P2": "4 O at 1.49 to 1.58 Å", "O1": "2 P at 1.57 Å (180° apart)", "O2": "2 P at 1.57 and 1.58 Å (149° apart)", "O3, O4 and O5": "1 P at 1.49 to 1.50 Å and 1 Ru at 2.01 to 2.08 Å (P–O–Ru 134 to 141°)"}, "lowest_mixture_of_other_formulas": [{"formula": "RuP2O7", "space_group": "P-1", "share_of_atoms": 0.577, "formation_energy_eV_per_atom": -1.935, "structure_is_from": "OQMD"}, {"formula": "P2O5", "space_group": "Pnma", "share_of_atoms": 0.404, "formation_energy_eV_per_atom": -2.118, "structure_is_from": "the Materials Project"}, {"formula": "Ru", "share_of_atoms": 0.019}], "energy_above_that_mixture_meV_per_atom": -22}, "structure": {"cell": {"a": 13.214, "b": 6.513, "c": 9.399, "beta": 126.77}, "sites": [["Ru", "4c", 0.25, 0.25, 0], ["P", "4e", 0, 0.4512, 0.25], ["P", "8f", 0.1141, 0.0947, 0.1809], ["O", "4a", 0, 0, 0], ["O", "8f", 0.0574, 0.3095, 0.1791], ["O", "8f", 0.0999, 0.4304, 0.9105], ["O", "8f", 0.1358, 0.0244, 0.8333], ["O", "8f", 0.2259, 0.1272, 0.1816]], "relaxed_in": "r²SCAN", "before_relaxation": {"source": "a calculated one from the Materials Project", "space_group": "C2/c", "cell": {"a": 13.329, "b": 6.587, "c": 9.593, "beta": 126.4}, "sites": [["Ru", "4c", 0.25, 0.25, 0], ["P", "4e", 0, 0.4471, 0.25], ["P", "8f", 0.1134, 0.0921, 0.178], ["O", "4a", 0, 0, 0], ["O", "8f", 0.0566, 0.3049, 0.1784], ["O", "8f", 0.1012, 0.4377, 0.9075], ["O", "8f", 0.1362, 0.0308, 0.8266], ["O", "8f", 0.2234, 0.1269, 0.1746]]}}, "notes_on_the_results": {"notes": ["A learned potential took the relaxation's first steps, and DFT finished it. Its relaxation looked for no distortion of lower symmetry, except any that an order of spins or orbitals brings. A separate calculation of its harmonic phonons, in the same method, gave an imaginary mode. That may mean that the crystal would distort at 0 K, but in a metal or a magnet it can also be only an error of that calculation. These values are for the structure as given.", "Through its 6 O, Ru shares corners with 6 P. Through its 4 O, each P shares corners with 2 Ru and 2 P (P–O–P 149 to 180°).", "The crystal lies 16 meV per atom above another structure of this formula, one from the Materials Project in space group P-1. That structure has a formation energy of −2.009 eV per atom and 14.0 Å³ per atom, and is listed with 26 atoms in its primitive cell. On its own mesh of k-points, that structure's gap is 0.8 eV in r²SCAN (a full calculation may find another magnetic order, and a gap that differs by about 1 eV). The Materials Project or the COD lists a sample in that space group.", "The relaxed crystal is itself among the listed phases, one from the Materials Project, and the Materials Project or the COD lists a sample in its space group.", "Without a U, the gap in r²SCAN of a compound with moments on an open d shell can be several times too narrow."]}, "run_times": {"relaxation_and_ground_state": ["The learned potential PET-MAD, first guess at the structure, which DFT may not use (26 atoms): 13 s on 4 vCPUs (AMD EPYC).", "r²SCAN single point, 15 runs (spin-polarised): from 10 s (26 atoms, 36 k-points) to 29 s (52 atoms, 60 k-points) on 16 vCPUs (AMD EPYC), summing to 4.1 min.", "r²SCAN single point (26 atoms, 60 k-points, light settings): 13 s on 4 vCPUs (AMD EPYC).", "r²SCAN relaxation (26 atoms, 60 k-points, spin-polarised, 6 steps): 24 s on 16 vCPUs (AMD EPYC).", "r²SCAN single point with band energies, 2 runs (52 atoms, 60 k-points, spin-polarised): 36 s (bands at 10 k-points) and 92 s (bands at 77 k-points) on 16 vCPUs (AMD EPYC).", "Together these used 1.8 vCPU-hours."]}}